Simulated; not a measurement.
{"formula": "BaZrS3", "space_group": "Pnma", "property": "the electronic and static permittivities, Born charges and optical vibrations at Γ", "method": {"name": "the dielectric response, starting from the crystal as relaxed in LDA", "program": "our DFT code", "run_in": "LDA", "as_run": ["Our DFT code calculated the response to a field and the vibrations at Γ by perturbation theory in LDA, for the relaxed crystal. The k-mesh may be coarse for the vibrations. It wasn't refined further, since a small error in their forces would change the static permittivity by under 4%."], "by_quantity": ["birefringence: LDA, of the electrons alone, at long wavelengths; in size", "refractive index: LDA, of the electrons alone, at long wavelengths"], "in_general": "Perturbation theory gives the electronic permittivity and, except in most magnets, the Born charges. Where it can't take the ground state's functional, another stands in. Harmonic vibrations give the ions' part. Against measurements, r²SCAN's electronic permittivity was typically 5% off (HSE06's 2%), at worst 31% high or 66% low, and the top frequency 3%. Across 120 crystals, r²SCAN's static permittivity was typically 4% off below 20, and 21% above. Our DFT code gives the electrons' response and force constants. A repeat uses VASP. Our own scripts take slopes where runs give only forces or Berry phases, impose symmetry and sum rules, find the modes, and apply Gonze and Lee's formulas.", "caveats": ["In our tests r²SCAN's ε∞ was 7% above measurement in GaAs, but 29% in Cu₂O, whose band edge has d states."]}, "notes": ["Our DFT code calculated the response to a field and the vibrations at Γ by perturbation theory in LDA, for the relaxed crystal. The k-mesh may be coarse for the vibrations. It wasn't refined further, since a small error in their forces would change the static permittivity by under 4%."], "caution": "Some of these results are doubtful; see the notes after them.", "structure": {"cell": {"a": 7.023, "b": 9.836, "c": 6.855}, "sites": [["Ba", "4c", 0.0566, 0.25, 0.4871], ["Zr", "4a", 0, 0, 0], ["S", "4c", 0.4948, 0.25, 0.5665], ["S", "8d", 0.2064, 0.5349, 0.7056]], "relaxed_in": "LDA", "starting_structure": "a calculated one from the Materials Project"}, "values": {"electronic_permittivity": 10.58, "static_permittivity": 64.1, "refractive_index": 3.253, "birefringence": 0.051, "lowest_optical_vibration_at_Γ_in_cm⁻¹": 50, "highest_vibration_at_Γ_without_the_longitudinal_shift_in_cm⁻¹": 427, "highest_vibration_at_Γ_with_the_longitudinal_shift_in_cm⁻¹": 427}, "notes_on_the_results": {"notes": ["Electronic permittivity ε∞, with the ions held: 10.60 along a, 10.74 along b and 10.41 along c, with a mean of 10.58. Well below the gap and above the vibrations, the mean gives a refractive index of 3.253, and the birefringence is 0.051. In LDA, whose gaps are usually too narrow, the least direct gap is only 0.85 eV, so the index and the figures that follow from it may be too large. In our tests r²SCAN's ε∞ was 7% above measurement in GaAs, but 29% in Cu₂O, whose band edge has d states.", "Born charges in e, as means over directions: Ba +2.68 (principal values +2.45, +2.68 and +2.90), Zr +7.94, S1 −3.56 (principal values −6.38, −2.33 and −1.98), S2 −3.53 (principal values −6.24, −2.23 and −2.11).", "Static permittivity, with the ions free and the cell held: 56.3 along a, 70.6 along b and 65.4 along c, with a mean of 64.1. Of the 53.5 that the ions add to the mean, 8.14 comes from the vibration at 117 cm⁻¹ (kinetic energy 71% S and 23% Ba), 7.91 from that at 71 cm⁻¹ (65% Zr and 28% Ba) and 7.91 from that at 50 cm⁻¹ (81% Zr). The polar vibrations' mean frequency, weighted by what each adds and taken over inverse squares, is 84 cm⁻¹.", "Optical vibrations at Γ, without the longitudinal shift, run from 50 to 427 cm⁻¹, and number 57. The lowest one's kinetic energy is 81% Zr, and the highest one's 100% S. With the field that a long polar wave brings, the polar vibrations reach 401 cm⁻¹ at most, so the highest frequency is still the 427 of one that isn't polar."], "on_the_method": {"caveats": ["In LDA, whose gaps are usually too narrow, the least direct gap is only 0.85 eV, so the index and the figures that follow from it may be too large."]}}, "run_times": {"this_calculation": ["Our DFT code, LDA DFPT Γ-point phonons, permittivity and Born charges with their ground state (20 atoms, 72 k-points, 245-point k-mesh for the density and further k-points of its own for the field's response): 9.0 min on 16 vCPUs (Intel Xeon)."]}}